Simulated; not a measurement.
{"reaction": "[WO₂Cl₂(OH)₂]²⁻ + H⁺ + e⁻ ⇌ [WOCl₂(OH)₃]²⁻", "what": "Reduction of W(VI) with 2 × chloride, at a net charge of −2, to W(V), with a proton for each electron", "ligand": {"name": "chloride", "as_a_neutral_molecule": "HCl", "SMILES_without_its_movable_protons,_and_with_its_donors_numbered": "[Cl-:1]"}, "about": "An equilibrium in water at 25 °C and infinite dilution, of the sort that decides what wet etches, cleans and polishes dissolve and keep in solution. A complex here has one central atom, and is given in its lowest form found, with whatever number of bound waters that has. Ions and ligands are crossed to fill series, so many of these species would really precipitate, polymerise or react further, or form too slowly to be seen, and none of that is considered.", "series": ["Reduction of M(VI) with 2 × chloride, at a net charge of −2, to M(V), with a proton for each electron", "Reduction of W(VI) with 2 × L, at a net charge of −2, to W(V), with a proton for each electron", "Reduction of W(VI) with n × chloride, at a net charge of −2, to W(V), with a proton for each electron", "Reduction of W(VI) with 2 × chloride, at a net charge of q, to W(V), with a proton for each electron"], "method": {"solvent": "There are two models of the water, both inside a continuum. The fuller one gives each solute 12 explicit outer waters, beyond any that are bound to its centre. The other has no outer waters. The continuum has no hydrogen bonds, and hydrates small or highly charged ions too weakly, so without outer waters a reaction that neutralises charge is often too favourable by many powers of ten.", "structures": "The learned potential OrbMol-v2, with a cheap continuum and corrections from DFT, searched the number of bound waters, the donors, the protons' places, the shape and the conformation. The lowest forms were then relaxed in B3LYP-D4 by PySCF, in C-PCM water with SMD's radii, with def2-SVP on H to F, def2-TZVP on heavier atoms (less the main groups' f functions), and diffuse functions on N, chalcogens and halogens. They were ranked by their free energy in ωB97M-V, the main method, less 8 kJ/mol for each bound water, which is our estimate of its gain from outer waters. The lowest was given outer waters, as were any close second and any likely form with one or two more bound waters, which may last only among outer ones. The lowest of those was then taken, by that method and the potential's vibrations, or by DFT's own where those were in doubt. It's used in every method. The model with no outer waters uses the form from which that cluster was begun, which needn't be its own lowest. Except under its clusters, a species is described below as it is with no outer waters.", "outer_waters": "The learned potential searched about 250 arrangements of the outer waters on that form, and B3LYP-D4 relaxed the whole of the likeliest cluster in which the solute keeps its protons and ligands. Its vibrations are from one-sided differences of DFT's forces, less the potential's estimate of their anharmonic error. A solute X has the chemical potential of X(H₂O)₁₂, less that of (H₂O)₁₂ at a twelfth of the liquid's concentration. One minimum so stands for the liquid's many arrangements. Bound waters may come off as it relaxes, which leaves more than 12 outer ones, and those further ones are subtracted at water's own chemical potential. The solute's conformation isn't searched again among the waters, so it may keep an inner hydrogen bond that they would really open. A free ligand, or an ion with only water's ligands, usually has the mean of two or three independent searches. Any CCSD(T) value with outer waters is ωB97M-V's, plus what CCSD(T) changes in the reaction without them, in which each proton is for this counted as H₃O⁺ less H₂O. There is none if a species has another form among the waters.", "free_energies": "All methods share the terms for nuclear motion: a rigid rotor with B3LYP-D4's unscaled harmonic vibrations, from differences of its forces, with Grimme's free-rotor entropy for modes under about 100 cm⁻¹. Small imaginary wavenumbers, which waters' nearly free turns often give, count as real. The terms include the spin's multiplicity and the symmetry number, which for a complex and its clusters is that of its donors on the nearest ideal polyhedron, halved if it's chiral and its ligand isn't. A linear complex has the whole molecule's, if that is larger. Other forms, conformers and orbital degeneracy aren't counted. Solutes are at 1 mol/L, and water is the pure liquid.", "stand_ins": "So it searched again, with a closed-shell element standing in for the centre, for the forms and outer waters of [WO₂Cl₂(OH)₂]²⁻, and for the forms and outer waters of [WOCl₂(OH)₃]²⁻. DFT relaxed both results with the real element, and the second was taken if it was clearly lower or a new form.", "energies": "Final energies are single points by PySCF, in the def2-TZVPD basis with density fitting, in SMD's continuum of water at 25 °C, with SMD18's radii for Br and I and at least 2 Å for each metal. Elements past Kr have def2's scalar-relativistic core potentials, and there is no other relativity, no spin–orbit coupling and no counterpoise correction. The second continuum is C-PCM, with 1.2 times the van der Waals radii (1.32 Å for H, and at least 2.4 Å for metals) and no surface tensions. The values in a vacuum are on the same structures. There most ions with two or more negative charges don't bind their last electrons, which only the basis holds in. Open shells are unrestricted. Several fillings of the centre's open shell were tried where its levels lie close.", "water": "With outer waters, a water molecule's chemical potential is the step from (H₂O)₁₂ to (H₂O)₁₃, by the means of about 16 searches of each. Without them, it's that of one molecule in the continuum, at 55.34 mol/L.", "electrons": "The electron is at the standard hydrogen electrode, with H₂ gas at 1 bar calculated in the same method.", "properties": "Charges, spins and Wiberg's bond orders are of ωB97M-V's orbitals in SMD, in intrinsic atomic orbitals that are built on the free atoms' Hartree–Fock orbitals. The frontier levels are that calculation's too, where the lowest empty one is often a diffuse state, and the dipole is about the centre of mass.", "tests": "Of 464 species that were searched again with twice the starts, 13 came out over 14 kJ/mol lower with outer waters, which is 2.5 powers of ten in a constant, and 13 as much higher. The largest fall was 25 kJ/mol. Of 925 searches of outer waters on ions that had several, 1 ended over 25 kJ/mol above their middle one, or the lower of two. Such a stray is left out, but wouldn't be noticed in a complex with a ligand, which nearly always has only one. In 189 reactions with no outer waters, ωB97M-V/def2-QZVPPD was 2.9 kJ/mol from the main method on average (4.2% of their free energies' mean size). In 189 reactions with no outer waters, ωB97M-V by Psi4 was 0.9 kJ/mol from the main method on average (1.3% of their free energies' mean size).", "runs": "The runs below include those on rival forms, whose warnings needn't apply to the forms that are used."}, "results": [{"model": "with 12 outer waters", "equation": "[WO₂Cl₂(OH)₂]²⁻ + H⁺ + e⁻ ⇌ [WOCl₂(OH)₃]²⁻", "known_error": "Against 76 potentials that were measured, or follow from measured constants, ωB97M-V's values with 12 outer waters were 0.20 V off on average (34% of their mean size), with a mean error of +0.12. The other methods' average misses were: PBE0-D3(BJ) 0.19, r²SCAN-D4 0.31, CCSD(T) 0.08 (on 12). Between like-charged cases that differ only in the ion or the ligand, the 104 changes were off by 35% of their measured mean size, and 96% of the 83 of 0.2 V or more had the right sign. Within one oxidation state, the 46 changes were off by 14% of their measured mean size, and 100% of the 35 of 0.2 V or more had the right sign. The check of ωB97M-V, whose marks were 0.3 V, 50% and 85%, was passed. For the 2 with this case's charges, the mean error was −0.12. For the 6 with this ligand, the mean error was +0.02, with a standard deviation of 0.19. Too few have this ion to give an error for those.", "scatter": "Independent searches of one solute's outer waters scatter by about 6 kJ/mol, which here is a standard deviation of about 0.08 in the value.", "standard potential against the hydrogen electrode, in V": {"ωB97M-V": -0.37, "PBE0-D3(BJ)": -0.48, "r²SCAN-D4": -0.76}, "agreement": "The 3 methods agree in sign, and span 0.39, or 105% of ωB97M-V's value. They share the structures and the model of the water, whose errors aren't in that spread."}, {"model": "with no outer waters", "equation": "[WO₂Cl₂(OH)₂]²⁻ + H⁺ + e⁻ ⇌ [WOCl₂(OH)₃]²⁻", "known_error": "Against 76 potentials that were measured, or follow from measured constants, ωB97M-V's values with no outer waters were 0.47 V off on average (83% of their mean size), with a mean error of +0.43. The other methods' average misses were: PBE0-D3(BJ) 0.36, r²SCAN-D4 0.27, LC-ωPBE-D3(BJ) 0.44, CCSD(T) 0.29 (on 12). Between like-charged cases that differ only in the ion or the ligand, the 104 changes were off by 29% of their measured mean size, and 99% of the 83 of 0.2 V or more had the right sign. Within one oxidation state, the 46 changes were off by 18% of their measured mean size, and 100% of the 35 of 0.2 V or more had the right sign. The check of ωB97M-V, whose marks were 0.3 V, 50% and 85%, was missed. For the 2 with this case's charges, the mean error was −0.19. For the 6 with this ligand, the mean error was +0.51, with a standard deviation of 0.38. Too few have this ion to give an error for those.", "standard potential against the hydrogen electrode, in V": {"ωB97M-V": -0.44, "PBE0-D3(BJ)": -0.55, "r²SCAN-D4": -0.82, "LC-ωPBE-D3(BJ)": -0.36}, "agreement": "The 4 methods agree in sign, and span 0.46, or 105% of ωB97M-V's value. They share the structures and the model of the water, whose errors aren't in that spread.", "in_another_continuum": {"ωB97M-V in C-PCM": -0.54}}], "change_per_unit_of_pH_V": -0.059, "free_energy's_parts_kJ_per_mol, with H₂ as the reductant": {"ωB97M-V energy in a vacuum": 48.9, "ωB97M-V SMD solvation": -27.6, "B3LYP-D4 nuclear motion, with spin and symmetry": 21.0, "total with no outer waters": 42.3, "ωB97M-V change to the model with outer waters": -6.2, "total with 12 outer waters": 36.0}, "species": [{"species": "[WO₂Cl₂(OH)₂]²⁻", "spin": "singlet", "coordination_number": 6, "shape": "distorted octahedral", "opposite_each_other": ["Cl and O", "Cl and O", "OH and OH"], "bonds_to_the_centre": [{"donor": "Cl", "B3LYP-D4_lengths_Å": [2.718, 2.718], "ωB97M-V_bond_orders": [0.3, 0.3]}, {"donor": "O", "B3LYP-D4_lengths_Å": [1.744, 1.744], "ωB97M-V_bond_orders": [1.6, 1.6]}, {"donor": "OH", "B3LYP-D4_lengths_Å": [1.957, 1.958], "ωB97M-V_bond_orders": [0.74, 0.74]}], "ωB97M-V_charges_e": {"W": 1.95, "Cl, on average": -0.75, "O, on average": -0.75, "OH, on average": -0.48}, "most_positive_proton": {"on": "O", "ωB97M-V_charge_e": 0.387, "B3LYP-D4_bond_length_Å": 0.971}, "ωB97M-V_levels_eV": {"highest filled": -9.245, "lowest empty": 0.825}, "ωB97M-V_dipole_D": 1.49, "ωB97M-V_SMD_solvation_energy_kJ_per_mol": -778.3, "B3LYP-D4_zero_point_energy_kJ_per_mol": 89.6, "symmetry_number": 2, "searched": {"relaxations by the learned potential": 528, "constitutions ranked by DFT": 22, "forms that DFT began to relax": 12}, "B3LYP-D4_harmonic_wavenumbers_cm⁻¹": "110 113 134 147 152 195 230 255 286 291 333 378 389 561 589 742 777 863 938 3747 3751", "B3LYP-D4_atoms_Å": "W 0.000 0.000 0.000; Cl -1.321 -1.409 1.912; Cl -1.217 -1.792 -1.642; O 0.912 0.557 -1.378; O -1.755 0.808 -0.314; O 0.441 1.147 1.238; O 1.215 -1.491 0.366; H -2.320 0.260 -0.882; H 0.860 -2.104 1.031", "its_clusters_with_outer_waters": [{"hydrogen_bonds_given_to_the_outer_waters": 2, "hydrogen_bonds_taken_from_them": 9, "ωB97M-V_charge_on_them_e": -0.34, "B3LYP-D4_bonds_to_the_centre_Å": {"Cl": [2.713, 2.83], "O": [1.744, 1.758], "OH": [1.913, 1.926]}, "ωB97M-V_chemical_potential_less_that_with_no_outer_waters_kJ_per_mol": -3.4}], "the_first_cluster's_B3LYP-D4_atoms_Å": "W 0.000 0.000 0.000; Cl -2.099 -1.336 1.082; Cl -0.902 -1.397 -2.290; O 1.274 0.658 -1.018; O -1.419 1.147 -0.576; O 0.315 0.732 1.551; O 0.803 -1.723 0.309; H -1.569 1.316 -1.542; H 0.441 -2.602 0.023; O -1.595 1.567 -3.282; H -1.438 0.611 -3.398; H -0.691 1.967 -3.329; O -0.053 -4.077 -0.699; H 0.806 -4.271 -1.153; H -0.567 -3.585 -1.366; O 0.973 -0.724 3.847; H 0.550 -1.590 3.642; H 0.821 -0.195 3.034; O 3.200 -0.414 -2.678; H 2.517 0.000 -2.102; H 2.708 -1.121 -3.156; O -0.939 0.497 5.375; H -0.217 0.028 4.882; H -1.256 -0.147 6.026; O 2.407 -4.313 -1.937; H 2.171 -3.778 -2.725; H 2.867 -3.659 -1.359; O 3.443 -2.201 -0.411; H 2.547 -1.969 -0.073; H 3.566 -1.587 -1.164; O -2.824 0.873 3.335; H -2.169 0.733 4.056; H -2.585 0.214 2.653; O 0.942 2.582 -3.028; H 1.628 2.294 -3.673; H 1.087 1.987 -2.260; O 1.638 -2.397 -3.834; H 1.488 -2.441 -4.791; H 0.785 -2.093 -3.444; O -0.386 -3.046 3.123; H -0.986 -3.346 3.823; H -0.968 -2.589 2.475; O 3.024 1.576 -4.605; H 2.724 1.147 -5.421; H 3.169 0.833 -3.968"}, {"species": "[WOCl₂(OH)₃]²⁻", "spin": "doublet", "spins_tried": ["doublet"], "ωB97M-V_⟨S²⟩": 0.755, "coordination_number": 6, "shape": "octahedral", "opposite_each_other": ["Cl and OH", "Cl and OH", "O and OH"], "bonds_to_the_centre": [{"donor": "Cl", "B3LYP-D4_lengths_Å": [2.564, 2.565], "ωB97M-V_bond_orders": [0.44, 0.44]}, {"donor": "O", "B3LYP-D4_lengths_Å": [1.755], "ωB97M-V_bond_orders": [1.64]}, {"donor": "OH", "B3LYP-D4_lengths_Å": [1.984, 1.985, 2.036], "ωB97M-V_bond_orders": [0.69, 0.69, 0.59]}], "ωB97M-V_charges_e": {"W": 1.75, "Cl, on average": -0.68, "OH, on average": -0.54, "O": -0.79}, "ωB97M-V_spin_on_the_centre": 0.98, "most_positive_proton": {"on": "O", "ωB97M-V_charge_e": 0.383, "B3LYP-D4_bond_length_Å": 0.97}, "ωB97M-V_levels_eV": {"highest filled": -7.495, "lowest empty": 0.804}, "ωB97M-V_dipole_D": 1.65, "ωB97M-V_SMD_solvation_energy_kJ_per_mol": -805.9, "B3LYP-D4_zero_point_energy_kJ_per_mol": 114.0, "symmetry_number": 1, "searched": {"relaxations by the learned potential": 264, "constitutions ranked by DFT": 13, "forms that DFT began to relax": 14}, "B3LYP-D4_harmonic_wavenumbers_cm⁻¹": "74 86 121 170 171 188 218 226 250 262 270 301 347 368 457 530 567 646 778 788 883 3759 3759 3835", "B3LYP-D4_atoms_Å": "W 0.000 0.000 0.000; Cl -2.449 0.484 0.589; Cl -0.366 -0.554 -2.477; O -0.640 -1.922 0.207; O 1.876 -0.621 -0.193; O 0.419 0.090 1.938; O 0.143 1.683 -0.475; H -1.425 -2.203 -0.280; H 2.089 -0.923 -1.091; H -0.359 0.275 2.488", "its_clusters_with_outer_waters": [{"hydrogen_bonds_given_to_the_outer_waters": 2, "hydrogen_bonds_taken_from_them": 10, "ωB97M-V_charge_on_them_e": -0.47, "B3LYP-D4_bonds_to_the_centre_Å": {"Cl": [2.551, 2.593], "O": [1.752], "OH": [1.965, 1.982, 2.061]}, "ωB97M-V_chemical_potential_less_that_with_no_outer_waters_kJ_per_mol": -9.6}], "the_first_cluster's_B3LYP-D4_atoms_Å": "W 0.000 0.000 0.000; Cl -2.475 0.284 0.547; Cl -0.455 -0.351 -2.529; O -0.563 -1.983 0.010; O 1.856 -0.620 -0.184; O 0.390 0.088 1.941; O 0.103 1.702 -0.402; H -1.441 -2.180 -0.348; H 2.111 -1.028 -1.041; H -0.314 0.503 2.497; O 0.928 -1.858 3.776; H 1.885 -2.097 3.763; H 0.829 -1.165 3.079; O 2.314 -1.982 -2.638; H 1.943 -2.764 -2.161; H 1.516 -1.511 -2.945; O -1.570 -1.126 4.955; H -2.130 -1.529 4.248; H -0.664 -1.423 4.730; O 2.507 1.600 2.787; H 2.465 1.573 3.755; H 1.718 1.081 2.486; O 3.606 -2.451 3.447; H 3.768 -1.750 2.759; H 4.186 -2.215 4.187; O 1.119 -3.850 -1.019; H 0.564 -4.531 -1.428; H 0.479 -3.186 -0.645; O -0.615 -3.564 2.230; H -0.526 -3.038 1.397; H -0.033 -3.079 2.860; O -1.506 1.262 3.576; H -1.592 0.465 4.156; H -2.218 1.170 2.920; O -2.931 -2.167 2.761; H -2.161 -2.757 2.561; H -2.848 -1.448 2.105; O 3.915 -0.492 1.584; H 3.607 0.293 2.089; H 3.194 -0.603 0.912; O -0.547 2.927 -2.733; H -0.305 2.604 -1.831; H -0.690 2.090 -3.210; O 1.647 4.214 -3.805; H 0.852 3.758 -3.435; H 1.292 4.826 -4.466"}], "run_times": ["a search by a learned potential (OrbMol-v2, with a cheap continuum), with single points by B3LYP-D4 in C-PCM water in PySCF, 2 runs (3 to 12 atoms): 18 to 82 s each on 8 vCPUs (AMD EPYC).", "relaxation of the likeliest forms by B3LYP-D4 in C-PCM water, in PySCF, 4 runs (9 to 10 atoms): 143 to 563 s each on 8 vCPUs (AMD EPYC).", "a search by a learned potential (OrbMol-v2, with a cheap continuum), with single points and forces by B3LYP-D4 in C-PCM water in PySCF, 2 runs (12 to 13 atoms): 122 to 260 s each on 8 vCPUs (AMD EPYC, Intel Xeon).", "a search by a learned potential (OrbMol-v2, with a cheap continuum and a closed-shell stand-in for the centre), with single points by B3LYP-D4 in C-PCM water in PySCF (12 atoms): 106 s on 8 vCPUs (AMD EPYC).", "a search by a learned potential (OrbMol-v2, with a cheap continuum and a closed-shell stand-in for the centre), with single points and forces by B3LYP-D4 in C-PCM water in PySCF, 2 runs (12 to 13 atoms): 125 to 186 s each on 8 vCPUs (AMD EPYC).", "relaxation of the likeliest forms by B3LYP-D4 in C-PCM water, in PySCF (3 atoms): 17 s on 4 vCPUs (AMD EPYC).", "vibrations by B3LYP-D4 in C-PCM water, in PySCF, 3 runs (2 to 9 atoms): 5 to 294 s each on 4 vCPUs (AMD EPYC).", "def2-TZVPD single points in PySCF, in four functionals in SMD water, and in ωB97M-V also in C-PCM and a vacuum, 8 runs (2 to 10 atoms): 5 to 387 s each on 4 vCPUs (AMD EPYC).", "a search for forms with more bound waters by a learned potential (OrbMol-v2, with a cheap continuum), with single points by B3LYP-D4 in C-PCM water in PySCF (12 atoms): 63 s on 8 vCPUs (AMD EPYC).", "a search of outer waters by a learned potential (OrbMol-v2, with a cheap continuum), 2 runs (45 to 46 atoms): 742 to 802 s each on 32 vCPUs (AMD EPYC).", "relaxation with outer waters by B3LYP-D4 in C-PCM water, in PySCF, 4 runs (45 to 46 atoms): 982 to 1,576 s each on 16 vCPUs (AMD EPYC, Intel Xeon).", "a search of outer waters by a learned potential (OrbMol-v2, with a cheap continuum), with a closed-shell stand-in for the centre, 2 runs (45 to 46 atoms): 494 to 1,067 s each on 32 vCPUs (AMD EPYC, Intel Xeon).", "vibrations with outer waters by B3LYP-D4 in C-PCM water, in PySCF, 5 runs (45 to 46 atoms): 1,235 to 2,697 s each on 32 vCPUs (AMD EPYC, Intel Xeon).", "def2-TZVPD single points in PySCF, in three functionals in SMD water, 2 runs (45 to 46 atoms): 844 to 1,199 s each on 16 vCPUs (AMD EPYC, Intel Xeon).", "vibrations by B3LYP-D4 in C-PCM water, in PySCF (10 atoms): 175 s on 16 vCPUs (AMD EPYC).", "relaxation by B3LYP-D4 in C-PCM water, in PySCF (2 atoms): 17 s on 4 vCPUs (AMD EPYC)."]}